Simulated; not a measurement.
{"formula": "Y6SnTe5", "space_group": "C2/m", "property": "electric field gradients and quadrupole couplings", "method": {"name": "r²SCAN+rVV10", "program": "dft", "known_error": "In our tests on 74 crystals, 83 quadrupole couplings of various elements lay typically 10% from the measured ones, and within 25% four times in five, though small ones can be far off."}, "notes": ["The gradients are for atoms at rest. Vzz is the tensor's principal value of largest size. A site's number counts its element's sites in the structure's order.", "Spin–orbit coupling is left out, which can move the gradients at and beside Sn and Te. In our tests it moved some heavy elements' by next to nothing, and Bi's in Bi₂Se₃ by over half."], "caution": "Some of these results are doubtful; see the notes after them.", "structure": {"cell": {"a": 7.548, "b": 13.055, "c": 7.547, "beta": 109.44}, "sites": [["Y", "4i", 0.2398, 0, 0.7543], ["Y", "8j", 0.2417, 0.162, 0.2425], ["Sn", "2a", 0, 0, 0], ["Te", "2d", 0, 0.5, 0.5], ["Te", "4g", 0, 0.3344, 0], ["Te", "4h", 0, 0.1708, 0.5]], "relaxed_in": "r²SCAN+rVV10", "starting_structure": "a calculated one from the Alexandria database"}, "values": {"sites": {"Y1": {"Vzz_1e21_V_per_m2": -3.25, "asymmetry": 0.02}, "Y2": {"Vzz_1e21_V_per_m2": -3.5, "asymmetry": 0.04}, "Sn": {"Vzz_1e21_V_per_m2": -0.19, "asymmetry": 0.5, "Vzz_axis": "at 47° to its shortest bond (to Y)"}, "Te1": {"Vzz_1e21_V_per_m2": 4.32, "asymmetry": 0.39}, "Te2": {"Vzz_1e21_V_per_m2": 1.21, "asymmetry": 0.21}, "Te3": {"Vzz_1e21_V_per_m2": -2.4, "asymmetry": 0.02}}}, "ground_state": {"method": "r²SCAN+rVV10", "program": "dft", "energy_above_hull_meV_per_atom": 6, "magnetic_order": "none"}, "notes_on_the_results": {"notes": ["At Sn, a coarser mesh of k-points changes the gradient by 14%.", "By Löwdin's projections, Sn's p orbital along the axis of Vzz holds 1.14 electrons, and the two across it 1.14 each on average. These counts move charge from anions to cations, so they compare only between sites with like neighbours, and to about 0.03 electron. In our tests an imbalance of under 0.2 electron followed the gradient poorly.", "At Y1, Y2, Te1, Te2 and Te3, a coarser mesh of k-points may change the gradient by up to a quarter, or by 0.04 × 10²¹ V/m² where it is small."]}, "run_times": {"this_property": ["r²SCAN+rVV10 single point with electric field gradients, 2 runs (12 atoms): 16 s (256 k-points) and 39 s (576 k-points) on 16 vCPUs (Intel Xeon).", "r²SCAN+rVV10 single point (12 atoms, 256 k-points): 22 s on 16 vCPUs (AMD EPYC).", "Together these used 21 vCPU-minutes."]}}